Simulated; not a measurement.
{"formula": "Li2BaBr4", "space_group": "I-42d", "property": "spin–orbit splittings at the band edges", "method": {"name": "r²SCAN with spin–orbit coupling", "program": "dft", "known_error": "In our tests on 11 semiconductors with no atom heavier than tellurium, r²SCAN's split-off energies were typically 5% under the measured ones (in Carrier and Wei, arXiv:cond-mat/0403409), while its gaps are usually too narrow, and its spin splittings have had only one test against measurement (Sakano et al., arXiv:1205.3005)."}, "notes": ["The bands, and so the gap, were made self-consistent with spin–orbit coupling, with no atom moved.", "The remaining notes are on the crystal's structure and ground state.", "The gap of a halide in r²SCAN+rVV10 is typically 25 to 35% too narrow, by our tests."], "structure": {"cell": {"a": 10.044, "c": 8.207}, "sites": [["Li", "8d", 0.4385, 0.25, 0.125], ["Ba", "4a", 0, 0, 0], ["Br", "16e", 0.0375, 0.6926, 0.9069]], "relaxed_in": "r²SCAN+rVV10", "starting_structure": "a calculated one from the Alexandria database"}, "values": {"r²SCAN_gap_without_the_coupling_eV": 5.29, "r²SCAN_gap_with_the_coupling_eV": 5.17, "valence_top_at": "Γ", "conduction_bottom_at": "Γ", "valence_split_off_energy_eV": 0.37, "valence_spin_splitting_meV": 0, "valence_spin_splitting_coefficient_α_eV_Å": "under 0.05", "conduction_spin_splitting_meV": 0, "conduction_spin_splitting_coefficient_α_eV_Å": "under 0.05"}, "ground_state": {"method": "r²SCAN+rVV10", "program": "dft", "energy_above_hull_meV_per_atom": 54, "magnetic_order": "none"}, "notes_on_the_results": {"notes": ["Without the coupling, the valence edge at Γ has three levels within 105 meV. With it, the second pair of levels there lies 75 meV lower than the first, and the third 419 meV lower. That fits one threefold level which the crystal field has split, with a split-off energy of 372 meV, though the levels' orbitals weren't examined.", "Without the coupling, the conduction edge isn't a threefold level that lies clear of the other bands, so it gets no split-off energy.", "Spins at the valence edge: the band's two branches lie within 1 meV of each other. Near Γ they have no splitting that is linear in k, or one with a coefficient under 0.05 eV Å. The fit gives about 0.012, which is too small to be resolved here.", "Spins at the conduction edge: the band's two branches lie within 1 meV of each other. Near Γ they have no splitting that is linear in k, or one with a coefficient under 0.05 eV Å."]}, "run_times": {"this_property": ["r²SCAN single point, 2 runs (14 atoms): 13 s (3×3×3 k-mesh) and 28 s (5×5×5 k-mesh) on 4 vCPUs (Intel Xeon).", "r²SCAN single point with band energies (14 atoms, 3×3×3 k-mesh, bands at 38 k-points): 11 s on 16 vCPUs (Intel Xeon).", "r²SCAN single point with band energies (14 atoms, 3×3×3 k-mesh, bands at 3 k-points): 13 s on 4 vCPUs (Intel Xeon).", "r²SCAN+SOC single point with band energies (14 atoms, 3×3×3 k-mesh, with a search for the band edges over many further k-points): 36 s on 16 vCPUs (Intel Xeon).", "Together these used 16 vCPU-minutes."]}}